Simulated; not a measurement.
{"formula": "IrPt2Zn8", "space_group": "Immm", "property": "electric field gradients and quadrupole couplings", "method": {"name": "r²SCAN", "program": "dft", "known_error": "These runs use's own PAW data, which differ from the ground state's."}, "notes": ["The gradients are for atoms at rest. Vzz is the tensor's principal value of largest size. A coupling is the size of eQVzz/h, for the isotope's tabulated quadrupole moment Q (Stone, IAEA, INDC(NDS)-0833, 2021). A site's number counts its element's sites in the structure's order.", "Spin–orbit coupling is left out, which can move the gradients at and beside Ir and Pt. In our tests it moved some heavy elements' by next to nothing, and Bi's in Bi₂Se₃ by over half.", "We haven't compared a gradient at Pt with measurement, so the known error doesn't cover it."], "caution": "Some of these results are doubtful; see the notes after them.", "structure": {"cell": {"a": 4.107, "b": 6.792, "c": 11.371}, "sites": [["Ir", "2a", 0, 0, 0], ["Pt", "4i", 0, 0, 0.297], ["Zn", "4h", 0, 0.1983, 0.5], ["Zn", "4j", 0.5, 0, 0.1483], ["Zn", "8l", 0, 0.2905, 0.1447]], "relaxed_in": "r²SCAN", "starting_structure": "a calculated one from the Alexandria database"}, "values": {"sites": {"Ir": {"Vzz_1e21_V_per_m2": -10.5, "asymmetry": 0.25, "Vzz_axis": "along b", "isotope": "191Ir", "quadrupole_coupling_size_MHz": 207, "highest_NQR_line_MHz": 104}, "Pt": {"Vzz_1e21_V_per_m2": 11.6, "asymmetry": 0.17}, "Zn1": {"Vzz_1e21_V_per_m2": -2.24, "asymmetry": 0.36, "isotope": "67Zn", "quadrupole_coupling_size_MHz": 6.62, "highest_NQR_line_MHz": 1.94}, "Zn2": {"Vzz_1e21_V_per_m2": 7.66, "asymmetry": 0.44, "isotope": "67Zn", "quadrupole_coupling_size_MHz": 22.6, "highest_NQR_line_MHz": 6.54}, "Zn3": {"Vzz_1e21_V_per_m2": -5.05, "asymmetry": 0.99, "isotope": "67Zn", "quadrupole_coupling_size_MHz": 14.9, "highest_NQR_line_MHz": 3.95}}}, "ground_state": {"method": "r²SCAN", "program": "dft", "energy_above_hull_meV_per_atom": 16, "magnetic_order": "none"}, "notes_on_the_results": {"notes": ["At Ir, a coarser mesh of k-points changes the gradient by 6%.", "By Löwdin's projections in the DFT code, Ir's d orbitals hold 8.63 electrons, and dxy + dx²−y² − (dxz + dyz)/2 − dz² is +0.06, with z along the axis of Vzz. These counts move charge from anions to cations, so they compare only between sites with like neighbours, and to about 0.03 electron. A positive imbalance makes Vzz more positive, but uneven p orbitals, which aren't counted, often outweigh it.", "The gradient at Pt is what is left of large parts that cancel.", "The gradient at Ir is less sure than the known error says.", "At Pt, Zn1, Zn2 and Zn3, a coarser mesh of k-points may change the gradient by up to a quarter, or by 0.04 × 10²¹ V/m² where it is small.", "Where the asymmetry is near 1, Vzz's sign and axis say little."]}, "run_times": {"this_property": ["r²SCAN single point with electric field gradients (11 atoms, 1,296 k-points): 1.7 min on 4 vCPUs (Intel Xeon).", "r²SCAN single point with electric field gradients on a coarser k-mesh as a check (11 atoms, 540 k-points): 31 s on 4 vCPUs (Intel Xeon).", "r²SCAN single point (11 atoms, 540 k-points): 28 s on 4 vCPUs (AMD EPYC).", "Together these used 11 vCPU-minutes."]}}